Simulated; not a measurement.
{"formula": "Ho2Sn2O7", "space_group": "Fd-3m", "property": "surface energy and band edges", "of": {"face": "(1 1 1)", "terminations": ["3 O, with O at 0.22 Å beneath it as cut", "3 O, with HoSn3 at 0.53 Å beneath it as cut"]}, "method": {"name": "r²SCAN on a slab", "program": "our DFT code"}, "notes": ["The cut breaks 8.6 Ho–O (2.24 to 2.48 Å) and 6.5 Sn–O (2.05 Å) bonds per nm², for the two new faces together.", "The slab's two sides differ, so its energy and stress are their means, and any pair of numbers is in the order of the terminations.", "The slab is bare and stoichiometric. A learned potential (PET-OMat) chose its cut.", "The values leave out spin–orbit coupling.", "The remaining notes are on the crystal's structure and ground state.", "Ho is calculated as trivalent, with its 4f electrons held in the core, so their moment and levels are left out. Its PAW file is pslibrary's, regenerated with an added f projector that was set by agreement with VASP.", "The gap in r²SCAN is usually too narrow, but the 4f levels that are left out, above all Pr's and Tb's, can really lie inside a wide gap, and make the real one narrower still.", "The ground state's values with spin–orbit coupling are our DFT code's without it, plus the changes that VASP finds in r²SCAN, since our DFT code can't add it with our PAW files that hold 4f electrons in the core."], "caution": "Some of these results are doubtful; see the notes after them.", "values": {"mean_surface_energy_J_per_m2": null, "ionisation_energy_eV": null, "electron_affinity_eV": null}, "structure": {"origin_choice": 2, "cell": {"a": 10.355}, "sites": [["Ho", "16c", 0, 0, 0], ["Sn", "16d", 0.5, 0.5, 0.5], ["O", "8a", 0.125, 0.125, 0.125], ["O", "48f", 0.4112, 0.125, 0.125]], "relaxed_in": "r²SCAN", "starting_structure": "a calculated one from the Materials Project", "slab": {"atoms": 66, "thickness_A": 17.9, "surface_cell": {"a": 7.32, "b": 7.32, "gamma": 120.0}}}, "ground_state": {"method": "r²SCAN", "program": "our DFT code", "energy_above_hull_meV_per_atom": 0, "magnetic_order_without_4f_moments": "none"}, "notes_on_the_results": {"notes": ["As cut, the slab has an electric field inside, from a polar cut or from charge that passes between its sides, and it wasn't relaxed. Another termination of this face needn't have one. Such a field tilts a slab's levels, and makes its energy depend on its thickness. So its figures are unreliable, and none is given as a value."], "on_the_method": {"known_error": "None applies, since it gives no value."}}, "run_times": {"this_property": ["The learned potential PET-OMat, first guess at the structure, which DFT may not use (22 atoms): 15 s on 4 vCPUs (AMD EPYC).", "The learned potential PET-OMat, screening and relaxations of candidate slabs, 5 runs: from 81 s (at most 128 atoms, 1 face) to 7.6 min (at most 128 atoms, 7 faces) on 16 vCPUs, summing to 17 min.", "Our DFT code, r²SCAN single point, 25 runs: from 17 s (66 atoms, 9 k-points, cell with vacuum) to 25 min (176 atoms, 32 k-points, cell with vacuum) on 16 vCPUs, summing to 2.1 h.", "Our DFT code, r²SCAN single point, 4 runs: from 12 s (22 atoms, 48 k-points) to 44 s (44 atoms, 30 k-points) on 4 vCPUs (AMD EPYC), summing to 1.9 min.", "Our DFT code, r²SCAN relaxation in a fixed cell, 8 runs (cell with vacuum): from 35 s (66 atoms, 6 k-points, 5 steps) to 13 min (176 atoms, 15 k-points, 8 steps) on 16 vCPUs (AMD EPYC), summing to 24 min.", "Our DFT code, r²SCAN single point with band energies, 2 runs (cell with vacuum): 2.1 min (110 atoms, 6 k-points, bands at 14 k-points) and 19 min (176 atoms, 32 k-points, bands at 15 k-points) on 16 vCPUs (AMD EPYC).", "Our DFT code, r²SCAN single point with band energies (22 atoms, 3×3×3 k-mesh, bands at 1 k-point): 9 s on 4 vCPUs (AMD EPYC).", "Our DFT code, HSE06 single point, 3 runs: from 18 s (22 atoms, 3×3×3 k-mesh) to 1.8 h (66 atoms, 4 k-points, cell with vacuum) on 16 vCPUs, summing to 2.7 h.", "Our DFT code, HSE06 single point (110 atoms, 9 k-points, cell with vacuum): 4.8 h on 32 vCPUs (Intel Xeon).", "Our DFT code, r²SCAN single point, 2 runs (22 atoms): 12 s (42 k-points) and 99 s (704 k-points) on 4 vCPUs.", "Together these used 246 vCPU-hours.", "These runs were for 7 cuts of its faces together."]}}